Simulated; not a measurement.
{"formula": "Ti7Sn3O20", "space_group": "Cmmm", "property": "Seebeck coefficient against doping and temperature", "of": {"carriers": "holes"}, "method": {"name": "Boltzmann equation at a constant relaxation time, on HSE06's bands with spin–orbit coupling, as our own script fitted them to its levels and r²SCAN's", "program": "The DFT code and BoltzTraP2 26.3.1", "known_error": "In our only tests with gaps over 1 eV in r²SCAN, on three oxides and TiCoSb, whose gaps reach 2.2 eV, it fell short of all 14 measured coefficients, typically by a third. Our checks add no k-points between the lines that a note describes, so a value can occasionally be off by several times what they show, above all where many bands cross near an edge, as in a supercell."}, "notes": ["Each mass is that of one parabolic band with as many holes and the same conductivity or Seebeck coefficient.", "The values without an axis are for grains of all orientations side by side.", "While one sign of carrier conducts, the coefficient depends on how the relaxation time changes with energy, and not on its length. The second set of values has scattering in proportion to the density of states, which in doped crystals missed measurements by more, nearly always falling short, and sometimes had the wrong sign.", "The highest power factor is sought among the dopings of 10¹⁷ to 10²¹ per cm³ that give the coefficient the carriers' own sign, and leave the Fermi level within 0.5 eV of the gap.", "Doping only moves the Fermi level in the static crystal's bands, which is crude at 10²¹ per cm³. Phonon drag and polarons are left out, and whether the crystal can be so doped or so heated isn't calculated.", "The remaining notes are on the crystal's structure and ground state.", "The gap in r²SCAN is typically 20 to 30% too narrow, by our tests."], "values": {"net_doping_per_cm3": [1e+18, 1e+19, 1e+20, 1e+21], "seebeck_coefficient_microvolt_per_K": {"300 K": [556, 359, 172, 56], "600 K": [651, 453, 260, 99], "900 K": [707, 509, 313, 137]}, "seebeck_coefficient_with_scattering_by_density_of_states_microvolt_per_K": {"300 K": [514, 317, 136, 30], "600 K": [600, 402, 210, 56], "900 K": [650, 452, 256, 81]}, "seebeck_coefficient_by_axis_microvolt_per_K": {"a": {"300 K": [563, 365, 177, 50], "600 K": [649, 451, 256, 95], "900 K": [703, 504, 309, 134]}, "b": {"300 K": [564, 367, 179, 52], "600 K": [652, 454, 259, 98], "900 K": [706, 508, 312, 137]}, "c": {"300 K": [528, 330, 145, 72], "600 K": [653, 456, 269, 110], "900 K": [717, 519, 325, 141]}}, "conductivity_over_relaxation_time_1e18_per_ohm_m_s": {"300 K": [0.015, 0.15, 1.4, 13], "600 K": [0.014, 0.14, 1.4, 13], "900 K": [0.013, 0.13, 1.3, 12]}, "conductivity_over_relaxation_time_by_axis_1e18_per_ohm_m_s": {"a": {"300 K": [0.018, 0.18, 1.8, 15], "600 K": [0.017, 0.17, 1.7, 15], "900 K": [0.016, 0.16, 1.5, 14]}, "b": {"300 K": [0.018, 0.18, 1.8, 16], "600 K": [0.017, 0.17, 1.7, 15], "900 K": [0.016, 0.16, 1.6, 14]}, "c": {"300 K": [0.0092, 0.09, 0.76, 8.4], "600 K": [0.0075, 0.074, 0.72, 7.9], "900 K": [0.0072, 0.072, 0.72, 7.2]}}, "fermi_level_below_the_valence_band_top_eV": {"300 K": [-0.1, -0.04, 0.03, 0.2], "600 K": [-0.26, -0.14, -0.02, 0.19], "900 K": [-0.45, -0.27, -0.08, 0.16]}, "conductivity_mass_in_electron_masses": {"300 K": [1.9, 1.9, 1.9, 2.1], "600 K": [2.0, 2.0, 2.1, 2.2], "900 K": [2.2, 2.2, 2.2, 2.4]}, "seebeck_mass_in_electron_masses": {"300 K": [1.6, 1.6, 1.6, 1.9], "600 K": [1.7, 1.7, 1.7, 1.8], "900 K": [1.7, 1.7, 1.7, 1.8]}, "highest_power_factor_over_relaxation_time_1e10_W_per_m_K2_s": {"300 K": null, "600 K": 13, "900 K": 22}, "doping_at_that_power_factor_per_cm3": {"300 K": null, "600 K": 6e+20, "900 K": 8e+20}, "seebeck_coefficient_at_that_power_factor_microvolt_per_K": {"300 K": null, "600 K": 129, "900 K": 150}, "with_a_coefficient_of_at_least_100_microvolt_per_K": {"highest_power_factor_over_relaxation_time_1e10_W_per_m_K2_s": {"300 K": 4.4}, "doping_at_that_power_factor_per_cm3": {"300 K": 2e+20}, "seebeck_coefficient_at_that_power_factor_microvolt_per_K": {"300 K": 135}}, "gap_of_these_bands_eV": 3.3}, "structure": {"cell": {"a": 6.573, "b": 6.572, "c": 15.153}, "sites": [["Ti", "2a", 0, 0, 0], ["Ti", "4k", 0, 0, 0.4005], ["Ti", "4l", 0, 0.5, 0.0971], ["Ti", "4l", 0, 0.5, 0.2982], ["Sn", "2c", 0.5, 0, 0.5], ["Sn", "4k", 0, 0, 0.2], ["O", "4g", 0.3055, 0, 0], ["O", "4j", 0, 0.1879, 0.5], ["O", "8n", 0, 0.1994, 0.0951], ["O", "8n", 0, 0.2005, 0.3036], ["O", "8o", 0.2998, 0, 0.3956], ["O", "8o", 0.312, 0, 0.1984]], "relaxed_in": "r²SCAN", "starting_structure": "a calculated one from the Materials Project"}, "ground_state": {"method": "r²SCAN", "program": "dft", "energy_above_hull_meV_per_atom": 37, "magnetic_order": "none"}, "notes_on_the_results": {"notes": ["The bands are r²SCAN's, corrected by a fit to HSE06's own levels at 37 k-points. Near the edges the fit misses a point that is left out of it by about 4 meV, on average.", "The bands have a gap of 3.30 eV, against a gap of 2.11 eV in r²SCAN with spin–orbit coupling.", "The sums count the calculated bands' states within 1.2 eV of the band edges, with BoltzTraP2's limit on the Fermi function's argument (fd._FD_XMAX) set to 60. For the second set, our script finds the mean squared velocity at each energy in bins of 0.005 meV, on up to eight randomly shifted k-meshes.", "BoltzTraP2 interpolated the bands from 324 k-points that symmetry leaves distinct, and misses further points near the edges by about 1 meV. The crystal's lattice planes lie up to 15.2 Å apart, so each k-point near a band edge was put on a line of 16 across the zone, at right angles to those planes. As a check, the sums were repeated with lines of half as many, and with a Fourier series that is smoother from one line to the next, each time with other random shifts. That changes the given tables of Seebeck coefficients and conductivities by 3% or less, with a coefficient's size taken as at least 86 μV/K and at most 500. Any that it changes by over 5%, or doesn't give, is null, as is an axis's coefficient wherever its conductivity is. So is any mass or power factor that rests on one, or itself changes by over 10%, or whose best doping isn't settled."]}, "run_times": {"this_property": ["r²SCAN+SOC single point with band energies, 6 runs (30 atoms, 32 k-points): from 19 s (bands at 7 k-points) to 44 s (bands at 31 k-points) on 16 vCPUs (AMD EPYC), summing to 3.4 min.", "Gaussian-process model of a hybrid's correction to the bands, 3 runs: 1 to 2 s each on 4 vCPUs (AMD EPYC), summing to 5 s.", "HSE06+SOC single point with band energies, 5 runs (30 atoms, 16 k-points, bands at 6 k-points, light settings): 83 s to 1.8 min each on 32 vCPUs (AMD EPYC), summing to 8.0 min.", "r²SCAN+SOC single point with band energies, 5 runs (30 atoms, 32 k-points): from 50 s (bands at 49 k-points) to 4.4 min (bands at 50 k-points) on 16 vCPUs (Intel Xeon), summing to 10 min.", "BoltzTraP2, band interpolation and Boltzmann transport, 3 runs (30 atoms, 22 bands): from 21 s (177 irreducible k-points) to 39 s (324 irreducible k-points) on 4 vCPUs (AMD EPYC), summing to 95 s.", "Together these used 8.1 vCPU-hours."]}}